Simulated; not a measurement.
{"formula": "Ba2PbB2S6", "space_group": "C2/m", "property": "refractive index and optical absorption", "method": {"name": "r²SCAN+rVV10 by independent particles, moved to HSE06's gap, without excitons, local fields, phonons or spin–orbit coupling", "program": "dft", "known_error": "In our tests on 54 crystals with direct gaps over 1.2 eV, it missed the refractive index measured below the gap by 3% on average, while Abbe numbers were about a quarter too high, and absorption near the edge was often only half the measured."}, "notes": ["Local fields, which are strong in a molecule or a molecular ion, would lower the index most along its bonds, and can halve the birefringence. If p, d or f levels of Pb form a band edge, spin–orbit coupling mixes them, which can brighten a weak or forbidden transition, though not one that parity forbids, and can shrink the spread between polarisations.", "The onsets share the error of HSE06's gap. In our tests on 150 semiconductors to which it gave 1 to 4 eV, HSE06 missed the measured gap by 0.3 eV on average, and was up to about 1 eV too narrow in ionic ones.", "Coordinates of k are in the reciprocal axes of the conventional cell.", "The remaining notes are on the crystal's structure and ground state.", "With spin–orbit coupling a gap in r²SCAN+rVV10 is usually too narrow, so it needn't be nearer the real one than the gap without."], "caution": "Some of these results are doubtful; see the notes after them.", "values": {"refractive_index_at_long_wavelengths": 2.37, "electronic_permittivity": 5.62, "refractive_index_at_589_nm": 2.53, "refractive_index_at_589_nm_by_polarisation": {"at 9° from c": 2.35, "nearly perpendicular to the bc plane": 2.57, "along b": 2.67}, "birefringence_at_long_wavelengths": 0.231, "birefringence_at_589_nm": 0.32, "abbe_number": null, "onset_of_direct_absorption_at_1_per_μm_eV": 3.0, "onset_above_band_gap_eV": 1.01, "onset_of_direct_absorption_at_10_per_μm_eV": 3.27, "direct_absorption_at_589_nm_per_μm": 0, "efficiency_of_an_ideal_solar_cell_0.5_μm_thick_by_direct_absorption_percent": 3.1}, "structure": {"cell": {"a": 11.527, "b": 6.554, "c": 8.111, "beta": 118.07}, "sites": [["Ba", "4i", 0.206, 0, 0.7089], ["Pb", "2a", 0, 0, 0], ["B", "4i", 0.4621, 0, 0.2601], ["S", "4i", 0.2836, 0, 0.1525], ["S", "8j", 0.0537, 0.2621, 0.3156]], "relaxed_in": "r²SCAN+rVV10", "starting_structure": "a calculated one from the Alexandria database"}, "ground_state": {"method": "r²SCAN+rVV10", "program": "dft", "energy_above_hull_meV_per_atom": 50, "magnetic_order": "none"}, "notes_on_the_results": {"notes": ["Every transition is moved up by 0.59 eV, which makes the least direct gap 2.83 eV, as in HSE06. The band gap in HSE06 is 1.98 eV, and without phonons nothing is absorbed between the two.", "The transition across r²SCAN+rVV10's least direct gap, at the zone-boundary point k = (1, 0, −0.5), is forbidden or nearly so: its Kane energy 2|p|²/m is under 0.01 eV. The first transition at that point whose mean Kane energy is 1 eV or more lies 0.29 eV higher.", "Some polarisation reaches 1 per μm at 2.93 eV, and at 3.22 eV all of them do, a spread of 0.29 eV. The first polarisation lies at 20° from c and the last nearly perpendicular to the bc plane, 80° apart.", "Up to 10 eV, the mean ε₂, smoothed by 0.1 eV, has peaks of 4.3 at 3.5 eV, 6.5 at 5.3 eV, 8.1 at 7.0 eV and 5.1 at 9.6 eV.", "The mean index rises by 0.1549 from 656 to 486 nm, for an Abbe number of 9.9, which doesn't count, since with phonons the crystal would absorb some of that light across its indirect gap.", "Sunlight (AM1.5G) offers 15.0 mA/cm² above the band gap of 1.98 eV, of which a film 500 nm thick on a mirror, with no reflection at its front, absorbs 2.1 by direct transitions. With only the radiative loss of a perfect absorber with that gap, a film's efficiency would be 3.1%. With so indirect a gap a real film also absorbs with a phonon's help, as silicon does, and could be far more efficient.", "Spin–orbit coupling, which is left out, narrows the least direct gap by 0.13 eV, and may move the onsets by as much.", "The remaining notes are on the crystal's structure and ground state.", "Spin–orbit coupling narrows the gap in r²SCAN+rVV10 little, if at all. In our tests on such compounds of Pb, Bi or Po, that gap was typically 20 to 30% narrower than HSE06's, which may itself be too wide."]}, "run_times": {"this_property": ["HSE06 single point with band energies (11 atoms, 36 k-points, bands at 7 k-points): 25 s on 16 vCPUs (Intel Xeon).", "r²SCAN+rVV10 single point with independent-particle optics (11 atoms, 60 k-points, 98 bands, k·p interpolation between the k-points): 53 s on 4 vCPUs (Intel Xeon).", "r²SCAN+rVV10 single point with independent-particle optics (11 atoms, 60 k-points, 1 k-point for the optics, 30 empty bands): 47 s on 4 vCPUs (Intel Xeon).", "Together these used 13 vCPU-minutes."]}}